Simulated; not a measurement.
{"formula": "CaRhZn2Ga", "space_group": "Imm2", "property": "electric field gradients and quadrupole couplings", "method": {"name": "r²SCAN", "program": "dft", "known_error": "In our tests on 74 crystals, 83 quadrupole couplings of various elements lay typically 10% from the measured ones, and within 25% four times in five, though small ones can be far off."}, "notes": ["The gradients are for atoms at rest. Vzz is the tensor's principal value of largest size. A coupling is the size of eQVzz/h, for the isotope's tabulated quadrupole moment Q (Stone, IAEA, INDC(NDS)-0833, 2021). A site's number counts its element's sites in the structure's order."], "caution": "Some of these results are doubtful; see the notes after them.", "values": {"sites": {"Ca": {"Vzz_1e21_V_per_m2": 0.43, "asymmetry": 0.36, "isotope": "43Ca", "quadrupole_coupling_size_MHz": 0.42, "highest_NQR_line_MHz": 0.089}, "Rh": {"Vzz_1e21_V_per_m2": 5.47, "asymmetry": 0.98}, "Zn1": {"Vzz_1e21_V_per_m2": 5.59, "asymmetry": 0.03, "isotope": "67Zn", "quadrupole_coupling_size_MHz": 16.5, "highest_NQR_line_MHz": 4.95}, "Zn2": {"Vzz_1e21_V_per_m2": 1.91, "asymmetry": 0.97, "isotope": "67Zn", "quadrupole_coupling_size_MHz": 5.62, "highest_NQR_line_MHz": 1.49}, "Ga": {"Vzz_1e21_V_per_m2": 4.33, "asymmetry": 0.26, "Vzz_axis": "along b", "isotope": "69Ga", "quadrupole_coupling_size_MHz": 17.9, "highest_NQR_line_MHz": 9.04}}}, "structure": {"cell": {"a": 3.895, "b": 4.122, "c": 11.147}, "sites": [["Ca", "2a", 0, 0, 0], ["Rh", "2b", 0, 0.5, 0.2541], ["Zn", "2a", 0, 0, 0.3887], ["Zn", "2b", 0, 0.5, 0.7483], ["Ga", "2a", 0, 0, 0.617]], "relaxed_in": "r²SCAN", "starting_structure": "a calculated one from the Alexandria database"}, "ground_state": {"method": "r²SCAN", "program": "dft", "energy_above_hull_meV_per_atom": 87, "magnetic_order": "none"}, "notes_on_the_results": {"notes": ["By Löwdin's projections, Ga's p orbital along the axis of Vzz holds 0.99 electrons, and the two across it 0.95 each on average. These counts move charge from anions to cations, so they compare only between sites with like neighbours, and to about 0.03 electron. In our tests an imbalance of under 0.2 electron followed the gradient poorly.", "At Ca, Rh, Zn1 and Zn2, a coarser mesh of k-points may change the gradient by up to a quarter, or by 0.04 × 10²¹ V/m² where it is small.", "Where the asymmetry is near 1, Vzz's sign and axis say little."]}, "run_times": {"this_property": ["r²SCAN single point with electric field gradients (5 atoms, 4,500 k-points): 27 s on 16 vCPUs (Intel Xeon).", "r²SCAN single point with electric field gradients (5 atoms, 2,048 k-points): 39 s on 4 vCPUs (AMD EPYC).", "r²SCAN single point (5 atoms, 972 k-points): 24 s on 4 vCPUs (AMD EPYC).", "Together these used 11 vCPU-minutes."]}}